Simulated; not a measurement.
{"formula": "Sc2Cr4Ni3C3", "space_group": "C2/c", "property": "magnetic ground state among collinear orders", "method": {"name": "r²SCAN", "program": "dft", "known_error": "On metals of V to Ni other than oxides and halides in our tests, it told rightly whether a magnet has a net moment or is an antiferromagnet in 82 of 96, made strong magnets' net moments 14% too large on average, and gave moments to 13 of 22 that have no magnetic order. Its competing phases and elements may have used any of our builds. Put on one zero, their energies agreed within 0.13 meV per atom in nine of ten, but about one magnetic run in fifty ended in another state."}, "notes": ["The moments are spins alone, and a site's is that within a sphere whose radius is about 0.4 of its atom's shortest bond.", "A label such as Cr1 counts that element's sites, in the structure's order.", "The polarisation is averaged over about 0.1 eV.", "Moments that are too large can reverse the polarisation's sign, as they do in iron.", "r²SCAN puts the magnetic metals Cr, Fe and Co too low in energy beside many of their compounds, so one that has been made can seem unstable, most of all where that element is among its competing phases.", "In our tests r²SCAN made most magnetic metals' net moments too large, a few by over half. A weak moment can be several times too large, and even a large one may not be real."], "caution": "Some of these results are doubtful; see the notes after them.", "values": {"magnetic_order": "ferromagnetic", "kind_of_order_is_decided_in_this_method": true, "net_moment_μB_per_formula_unit": 6.69, "magnetisation_T": 0.57, "site_moments_μB": {"Sc": -0.06, "Cr1": 1.27, "Cr2": 1.26, "Ni1": 0.52, "Ni2": 0.51, "C1": -0.19, "C2": -0.15}, "spin_polarisation_at_fermi_level_percent": 12, "list_of_orders": [{"order": "parallel spins", "energy_meV_per_magnetic_atom": 0}, {"order": "spins opposed in none of the Cr1–Cr1 pairs at 2.65 Å, half of the Cr2–Cr2 pairs at 2.65 Å and none of the Cr1–Cr2 pairs at 4.17 Å (0.4 μB on only 2/3 of the Ni)", "energy_meV_per_magnetic_atom": 17.0}, {"order": "spins opposed in none of the Cr1–Cr1 pairs at 2.65 Å, none of the Cr2–Cr2 pairs at 2.65 Å and all of the Cr1–Cr2 pairs at 4.17 Å (no moment on Ni)", "energy_meV_per_magnetic_atom": 21}]}, "structure": {"cell": {"a": 8.754, "b": 5.068, "c": 12.722, "beta": 103.89}, "sites": [["Sc", "8f", 0.0375, 0.0812, 0.8759], ["Cr", "8f", 0.111, 0.4058, 0.081], ["Cr", "8f", 0.228, 0.4208, 0.419], ["Ni", "4e", 0, 0.4182, 0.25], ["Ni", "8f", 0.2494, 0.1654, 0.2502], ["C", "4c", 0.25, 0.25, 0], ["C", "8f", 0.0869, 0.261, 0.4997]], "relaxed_in": "r²SCAN", "starting_structure": "a calculated one from the Open Quantum Materials Database"}, "ground_state": {"method": "r²SCAN", "program": "dft", "energy_above_hull_meV_per_atom": 16}, "notes_on_the_results": {"notes": ["By their coarse meshes of k-points, the list's energies can be several meV off.", "This is the lowest state found from 45 collinear starts. The list's distances and energies, per Cr or Ni atom, are from rougher runs with fewer k-points, on the structure relaxed from parallel spins. With the two compared states relaxed and with the full k-points, the best other state lies 15.1 meV per Cr or Ni atom higher. The list leaves out further states, from +27 up."]}}